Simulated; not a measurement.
{"formula": "Sr2GaGeP", "space_group": "P2_1/m", "property": "relaxed structure and formation energy", "method": {"name": "r²SCAN+rVV10", "program": "dft", "known_error": "On compounds with a large volume per atom in our tests, it missed measured formation enthalpies by 0.06 eV per atom and volumes by 1.7% on average. Its competing phases and elements may have used any of our builds. Put on one zero, their energies agreed within 0.13 meV per atom in nine of ten, but about one magnetic run in fifty ended in another state."}, "notes": ["A learned potential took the relaxation's first steps, and DFT finished it. No distortion of lower symmetry was looked for, except any that an order of spins or orbitals brings, so the crystal may be unstable against one.", "The hull is built from a list of measured and predicted phases of these elements, in the same method. Most of those were relaxed by a learned potential and then loosely by DFT, which in a few left the potential's cell as it was.", "A label such as Sr1 counts that element's sites, in the structure's order.", "Our list of phases has no other structure of this formula, so none was compared."], "caution": "Some of these results are doubtful; see the notes after them.", "values": {"formation_energy_eV_per_atom": -0.87, "energy_above_hull_meV_per_atom": 47, "cohesive_energy_eV_per_atom": 3.78, "band_gap_eV": 0.12, "gap_is_direct": false, "least_direct_gap_eV": 0.61, "density_g_per_cm3": 4.12, "volume_Å3_per_atom": 28.06, "magnetic_order": "none", "dimensions_of_bonding": 3, "is_polar": false, "nearest_neighbours_Å": {"Ga–P": 2.28, "Ga–Ge": 2.51, "Sr–P": 2.93}, "neighbours": {"Sr1": "2 P at 2.97 Å (91° apart), 1 Ga at 3.29 Å and 3 Ge (2 at 3.39 and 1 at 3.56 Å) [1 more Ge at 4.11 Å]", "Sr2": "3 P (1 at 2.93 and 2 at 3.01 Å), 1 Ga at 3.37 Å and 2 Ge at 3.46 Å [1 more Ge at 3.86 Å]", "Ga": "1 P at 2.28 Å and 2 Ge at 2.51 Å", "Ge": "2 Ga at 2.51 Å (115° apart) and 5 Sr (2 at 3.39, 2 at 3.46 and 1 at 3.56 Å) [1 more Sr at 3.86 Å]", "P": "1 Ga at 2.28 Å and 5 Sr (1 at 2.93, 2 at 2.97 and 2 at 3.01 Å) [PGaSr₅ octahedron, angles 84 to 97°]"}, "lowest_mixture_of_other_formulas": [{"formula": "SrGaGe", "space_group": "P6_3/mmc", "share_of_atoms": 0.48, "formation_energy_eV_per_atom": -0.651, "structure_is_from": "the Materials Project"}, {"formula": "Sr3GaP3", "space_group": "Cmce", "share_of_atoms": 0.28, "formation_energy_eV_per_atom": -1.195}, {"formula": "Sr5P4", "space_group": "Cmce", "share_of_atoms": 0.18, "formation_energy_eV_per_atom": -1.302, "structure_is_by_analogy": true}, {"formula": "SrGe2", "space_group": "P-3m1", "share_of_atoms": 0.06, "formation_energy_eV_per_atom": -0.594, "structure_is_from": "the Materials Project"}], "energy_above_that_mixture_meV_per_atom": 47}, "structure": {"cell": {"a": 7.449, "b": 4.237, "c": 9.319, "beta": 107.41}, "sites": [["Sr", "2e", 0.1858, 0.25, 0.4024], ["Sr", "2e", 0.2316, 0.25, 0.9653], ["Ga", "2e", 0.5038, 0.25, 0.7346], ["Ge", "2e", 0.6855, 0.25, 0.301], ["P", "2e", 0.8239, 0.25, 0.8232]], "relaxed_in": "r²SCAN+rVV10", "before_relaxation": {"source": "a calculated one, made by putting other elements into a structure from the Materials Project or the Crystallography Open Database and relaxing it with the learned potential PET-OMat", "space_group": "P2_1/m", "cell": {"a": 7.519, "b": 4.3, "c": 9.445, "beta": 107.85}, "sites": [["Sr", "2e", 0.1824, 0.25, 0.398], ["Sr", "2e", 0.2312, 0.25, 0.9698], ["Ga", "2e", 0.5003, 0.25, 0.7352], ["Ge", "2e", 0.6914, 0.25, 0.3001], ["P", "2e", 0.8241, 0.25, 0.823]]}}, "notes_on_the_results": {"notes": ["With a gap as narrow as this crystal's, r²SCAN+rVV10 can put the wrong valley lowest, as it does in Ge.", "Through its 2 P, Sr1 shares an edge with 1 Sr, and corners with 6 Sr (Sr–P–Sr 91 to 171°). Through its 3 P, Sr2 shares edges with 3 Sr, and corners with 6 Sr (Sr–P–Sr 90 to 171°). That count leaves out Ga and Ge.", "The formation energy is relative to fcc Sr (ferromagnetic in r²SCAN+rVV10, unlike the real metal; the moments lower that metal by about 8 meV per Sr atom), α-Ga, diamond Ge and black P (measured enthalpies usually start from red P or else from white P, which lies higher).", "No moments survive from a start with parallel spins.", "The band gap is indirect, from Γ to a point near k = (0.31, 0.46, −0.22). The least direct gap lies at a point near k = (0.07, 0, 0.01). Here k is in the reciprocal axes of the conventional cell.", "In r²SCAN+rVV10, a gap as narrow as this crystal's is often half the real one, or less."]}, "run_times": {"relaxation_and_ground_state": ["The learned potential PET-MAD, first guess at the structure, which DFT may not use (10 atoms): 13 s on 4 vCPUs (AMD EPYC).", "r²SCAN+rVV10 single point, 3 runs (10 atoms): from 10 s (48 k-points, light settings) to 19 s (48 k-points, spin-polarised, light settings) on 4 vCPUs (AMD EPYC), summing to 43 s.", "r²SCAN+rVV10 single point (10 atoms, 144 k-points): 8 s on 16 vCPUs (AMD EPYC).", "r²SCAN+rVV10 relaxation (10 atoms, 60 k-points, 6 steps): 10 s on 16 vCPUs (AMD EPYC).", "r²SCAN+rVV10 single point with band energies, 2 runs (10 atoms, 90 k-points): 8 s (bands at 36 k-points) and 15 s (bands at 118 k-points) on 16 vCPUs (AMD EPYC).", "r²SCAN+rVV10 single point with band energies (10 atoms, 90 k-points, bands at 10 k-points): 15 s on 4 vCPUs (AMD EPYC).", "Together these used 16 vCPU-minutes."]}}